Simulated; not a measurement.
{"formula": "GaAlSb2", "space_group": "I-42d", "property": "band gap under pressure", "method": {"name": "r²SCAN+rVV10, from cells of slightly less and more volume with the shape and atoms relaxed, at 0 K", "program": "dft", "known_error": "In our tests of r²SCAN on nine mostly stiff crystals without moments, the gap's dE/d ln V was on average 1.0 eV from the measured one and its dE/dP 7 meV per GPa, though a soft crystal's error per GPa can be many times that."}, "notes": ["The slopes leave out spin–orbit coupling, which can change them.", "The remaining notes are on the crystal's structure and ground state.", "Without spin–orbit coupling, a narrow gap in r²SCAN+rVV10 of a compound of Sb, Te, Hg or Tl can be too wide as well as too narrow.", "With spin–orbit coupling a gap in r²SCAN+rVV10 is usually too narrow, so it needn't be nearer the real one than the gap without."], "caution": "Some of these results are doubtful; see the notes after them.", "values": {"gap_slope_with_pressure_meV_per_GPa": 46.8, "gap_slope_with_log_volume_eV": -2.66, "least_direct_gap_slope_with_log_volume_eV": null, "hydrostatic_bulk_modulus_GPa": 56.8}, "structure": {"cell": {"a": 6.141, "c": 12.228}, "sites": [["Ga", "4a", 0, 0, 0], ["Al", "4b", 0, 0, 0.5], ["Sb", "8d", 0.2476, 0.25, 0.125]], "relaxed_in": "r²SCAN+rVV10", "starting_structure": "a calculated one from the Alexandria database"}, "ground_state": {"method": "r²SCAN+rVV10", "program": "dft", "energy_above_hull_meV_per_atom": 3, "band_gap_eV": 1.1, "band_gap_with_spin_orbit_eV": 0.89, "magnetic_order": "none"}, "notes_on_the_results": {"notes": ["With 2% less and more volume (steps of 0.02 in ln V), and the shape and atoms relaxed, the pressure changes by +1.19 and −1.08 GPa, which is a bulk modulus of 56.8 GPa. Each 1% of volume changes a by 0.34% and c by 0.33%.", "The r²SCAN+rVV10 gap changes by +54 meV when squeezed and by −53 meV when stretched, so dE/d ln V is −2.66 eV and dE/dP is 46.8 meV per GPa.", "The least direct gap changes by +11 meV when squeezed and by −158 meV when stretched. Those make no single slope. The squeezed side alone gives a dE/d ln V of −0.55 eV and the stretched side −7.91, and neither counts as a result."]}, "run_times": {"this_property": ["r²SCAN+rVV10 relaxation in a fixed cell, 5 runs (8 atoms, 200 k-points): from 5 s (2 steps) to 13 s (3 steps) on 16 vCPUs, summing to 43 s.", "r²SCAN+rVV10 single point with band energies, 3 runs (8 atoms, bands at 31 k-points): from 10 s (36 k-points) to 13 s (75 k-points) on 4 vCPUs (AMD EPYC), summing to 34 s.", "Together these used 14 vCPU-minutes."]}}